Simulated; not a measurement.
{"formula": "Ca2Nb2O7", "space_group": "P2_1", "property": "piezoelectric response", "method": {"name": "r²SCAN, from the Berry phases and stresses of strained cells, the Born charges and the vibrations at Γ, at 0 K", "program": "dft", "known_error": "In our tests of r²SCAN on three crystals like wurtzite, d₃₃ was 2 to 20% from the measured one, and a soft crystal's coefficients, or those whose electrons' and atoms' parts largely cancel, can be much further off."}, "notes": ["The coefficients are the independent ones of one domain, in Voigt's notation, with x along a and y in the plane of a and b. e is for a held strain, and d for a free crystal.", "The remaining notes are on the crystal's structure and ground state.", "In a wide-gap oxide of Ti, V, Nb, Ta, Mo or W, the gap in r²SCAN is typically 0 to 15% below the measured edge of absorption, by our tests."], "structure": {"cell": {"a": 7.677, "b": 5.484, "c": 13.432, "beta": 98.31}, "sites": [["Ca", "2a", 0.1398, 0, 0.0661], ["Ca", "2a", 0.2299, 0.4196, 0.4143], ["Ca", "2a", 0.2829, 0.9035, 0.6233], ["Ca", "2a", 0.3582, 0.4278, 0.8982], ["Nb", "2a", 0.0323, 0.4177, 0.616], ["Nb", "2a", 0.0784, 0.9368, 0.823], ["Nb", "2a", 0.4119, 0.4411, 0.1742], ["Nb", "2a", 0.474, 0.9172, 0.382], ["O", "2a", 0.0163, 0.0981, 0.6807], ["O", "2a", 0.05, 0.6867, 0.52], ["O", "2a", 0.0731, 0.206, 0.9047], ["O", "2a", 0.1171, 0.6111, 0.7244], ["O", "2a", 0.1358, 0.716, 0.9269], ["O", "2a", 0.1729, 0.3327, 0.1942], ["O", "2a", 0.2225, 0.9837, 0.3899], ["O", "2a", 0.2716, 0.3152, 0.5873], ["O", "2a", 0.3269, 0.0068, 0.8022], ["O", "2a", 0.3664, 0.7328, 0.1148], ["O", "2a", 0.4128, 0.2373, 0.0618], ["O", "2a", 0.4276, 0.5948, 0.3215], ["O", "2a", 0.4608, 0.685, 0.5213], ["O", "2a", 0.4963, 0.6081, 0.7274]], "relaxed_in": "r²SCAN", "starting_structure": "a calculated one from the Materials Project"}, "values": {"largest_longitudinal_e_C_per_m2": 1.49, "largest_longitudinal_d_pC_per_N": 8.6, "largest_shear_d_pC_per_N": 10.5, "size_of_hydrostatic_d_pC_per_N": 3.7, "largest_longitudinal_g_mV_m_per_N": 27.7, "largest_thickness_coupling_k2_percent": 3.3, "largest_shear_thickness_coupling_k2_percent": 1.8, "largest_clamped_film_e31f_C_per_m2": 0.87, "largest_harvesting_figure_GPa": null, "e_C_per_m2": {"e14": -0.04, "e16": 0.46, "e21": -0.23, "e22": 1.49, "e23": 0.05, "e25": 0.01, "e34": -0.39, "e36": -0.08}, "d_pC_per_N": {"d14": -0.8, "d16": 5.0, "d21": -2.8, "d22": 8.6, "d23": -2.2, "d25": 0.3, "d34": -9.4, "d36": -0.9}, "elastic_constants_GPa": {"C11": 299, "C12": 86.4, "C13": 66.3, "C22": 219, "C23": 72.2, "C33": 177, "C44": 41.4, "C55": 66.4, "C66": 91.6, "C15": -0.1, "C25": -1.4, "C35": -0.1, "C46": -0.2}}, "ground_state": {"method": "r²SCAN", "program": "dft", "energy_above_hull_meV_per_atom": 0, "magnetic_order": "none"}, "notes_on_the_results": {"notes": ["The longitudinal e is largest in size along b, at +1.49 C/m². Of that, +0.17 comes from the electrons with the atoms held, and +1.32 from the atoms' shifts.", "A plate's most nearly longitudinal thickness vibration has a coupling k² of up to 3.3%, with the plate's normal along b. Along it, the static permittivity with the cell held is 33.6, and the stiffness against stretching is 219 GPa. A shear thickness vibration's k² is up to 1.8%, with the normal along (x, y, z) = (0.00, 0.82, 0.58).", "In a film that its substrate holds in the plane, the transverse coefficient e₃₁,f, which is the charge on its faces for a stretch in the plane, is up to 0.87 C/m² in size, with the film's normal along (x, y, z) = (0.00, 0.45, 0.89). Its square over the permittivity is too unsure to count as a result, since a small error in the forces would change that by more than a quarter.", "In size, the largest longitudinal d is 8.6 pC/N, along b. The largest voltage coefficient g of a plate with electrodes on its faces, which is d over the free crystal's permittivity, both along its normal, is 27.7 mV m/N, along b. The largest shear coefficient of any cut is 10.5 pC/N in size, with the field along (x, y, z) = (0.00, 0.86, 0.50), and the shear in a plane that contains the field. The hydrostatic coefficient, which is the polarisation that an equal pressure on all sides gives, is 3.7 pC/N in size. For a field along the polar axis, in whichever sense gives the larger result, the least of the three principal strain coefficients is −2.8 pC/N.", "Those oversensitive figures came out as follows: e₃₁,f²/ε 3.2 GPa."]}, "run_times": {"this_property": ["r²SCAN DFPT Γ-point phonons, permittivity and Born charges with their ground state (44 atoms, 18 k-points, 6×6×6 k-mesh for the field's response in a reduced basis): 12 min on one H100 GPU.", "r²SCAN single point with Berry-phase polarisation, 9 runs (44 atoms, 40 k-points): 67 s to 4.1 min each on 16 vCPUs, summing to 26 min.", "Together these used 6.8 vCPU-hours and 12 min of an H100."]}}